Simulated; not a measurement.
{"formula": "Ru2Ge3", "space_group": "Pbcn", "property": "band gap under pressure", "method": {"name": "r²SCAN, from cells of slightly less and more volume with the shape and atoms relaxed, at 0 K", "program": "dft", "known_error": "In our tests of r²SCAN on nine mostly stiff crystals without moments, the gap's dE/d ln V was on average 1.0 eV from the measured one and its dE/dP 7 meV per GPa, though a soft crystal's error per GPa can be many times that."}, "notes": ["The remaining notes are on the crystal's structure and ground state.", "In an intermetallic compound, boride, carbide or silicide of a transition metal, the gap in r²SCAN can be too wide as well as too narrow."], "caution": "Some of these results are doubtful; see the notes after them.", "structure": {"cell": {"a": 11.462, "b": 9.248, "c": 5.726}, "sites": [["Ru", "4c", 0, 0.0434, 0.25], ["Ru", "4c", 0, 0.5741, 0.25], ["Ru", "8d", 0.2462, 0.1877, 0.2414], ["Ge", "8d", 0.074, 0.2158, 0.9591], ["Ge", "8d", 0.1344, 0.3989, 0.4025], ["Ge", "8d", 0.1749, 0.0666, 0.5878]], "relaxed_in": "r²SCAN", "starting_structure": "a calculated one from the Materials Project"}, "values": {"gap_slope_with_pressure_meV_per_GPa": 1.9, "gap_slope_with_log_volume_eV": -0.35, "least_direct_gap_slope_with_log_volume_eV": -0.35, "hydrostatic_bulk_modulus_GPa": 185}, "ground_state": {"method": "r²SCAN", "program": "dft", "energy_above_hull_meV_per_atom": 0, "band_gap_eV": 0.53, "magnetic_order": "none"}, "notes_on_the_results": {"notes": ["With 2% less and more volume (steps of 0.02 in ln V), and the shape and atoms relaxed, the pressure changes by +3.88 and −3.52 GPa, which is a bulk modulus of 185 GPa. Each 1% of volume changes a by 0.37%, b by 0.31% and c by 0.33%.", "The r²SCAN gap changes by +6 meV when squeezed and by −8 meV when stretched, so dE/d ln V is −0.35 eV and dE/dP is 1.9 meV per GPa.", "The gap stays direct, so the least direct gap has nearly the same slope.", "A slope of under 1 eV in the volume is within the method's error, so even its sign is unsure."]}, "run_times": {"this_property": ["r²SCAN relaxation in a fixed cell, 6 runs (40 atoms, 72 k-points): from 56 s (3 steps) to 1.9 min (5 steps) on 16 vCPUs (AMD EPYC), summing to 7.8 min.", "r²SCAN single point with band energies, 3 runs (40 atoms, 54 k-points, bands at 27 k-points): 29 to 42 s each on 16 vCPUs (AMD EPYC), summing to 1.8 min.", "Together these used 2.6 vCPU-hours."]}}